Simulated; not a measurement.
{"material": "amorphous Al₀.₅Zr₀.₅O₁.₅N₀.₁₇ on GaN", "family": "amorphous insulators on GaN and silicon carbide", "design": {"channel": "GaN", "host": "Zr", "guest": "Al", "share": 0.5, "nitrogen": 0.1}, "what": "one periodic stack of amorphous Al₀.₅Zr₀.₅O₁.₅N₀.₁₇ and GaN(0001), with two interfaces", "formula": "Al22Ga120Zr22H18N128O74", "method": "Quenched from the melt with the learned potential PET-MAD, and partly relaxed in r²SCAN with the channel's inner planes held. The barriers use this stack's line-up, HSE06 edges for the channel, and dielectric-dependent PBE0 edges for the vibrating glass. The channel is two mirrored halves, whose backs are capped with hydrogen and face each other across a gap.", "check_against_measurements": {"summary": "Barriers for holes were compared with 18 photoemission values from three groups, mostly of simple oxides on GaN. A change of insulator within one group's values was 0.63 eV off, against 1.03 eV for predicting no change, but among the metal oxides alone it was hardly better than predicting no change. Barriers for electrons failed the same check (1.6 eV off, no better than no change), and oxynitrides, the interface's own dipole and the other properties are unchecked.", "properties": {"barrier for holes": {"bar": "missed, with an error in a change of 0.63 eV, where 0.5 was allowed and predicting no change gives 1.03", "least_change_taken_as_resolved": "0.65 eV"}}, "failed": {"barrier for electrons": "an error in a change of 1.63 eV, against a bar of 0.50 and 1.60 for predicting no change"}}, "known_limit": "Against 12 measured cases on GaN and SiC, ten of this method's conduction edges were within about 0.8 eV, as often high as low. MgO's was about 3 eV too low, and that of an oxide of Al and Ti 1.5 eV too high. So a change in the barrier for electrons between insulators was no better than predicting none.", "caveats": ["By our own rule, a cell is partly crystallised if its cations' strongest Bragg peak is over half a perfect crystal's. Glassy ones have 0.15 to 0.4 of it, and some lie between.", "The hybrid's gaps of these glasses can miss those of real films by about 2 eV either way. Silica's is 9.9 eV against a measured 8.9 (Afanas'ev and Stesmans, 2000), and MgO's barriers on GaN are 2.3 eV for holes and 0.1 for electrons, against a measured 1.2 and 2.8 (Supardan and colleagues, 2019)."], "against_photoemission": "This very pair wasn't compared. In the check's Al₂O₃ on GaN, the insulator's conduction edge over the channel's valence edge is 0.13 eV above the median of 3 series of measurements (whose values span 0.8 eV), and the barrier for holes is within 0.1 eV of the median of 2 series of measurements (whose values span 0.8 eV). In the check's Al₀.₆₄Ti₀.₃₆O₁.₆₈ on GaN, the insulator's conduction edge over the channel's valence edge is 1.55 eV above one group's measured value, and the barrier for holes is 0.66 eV above one group's measured value. In the check's ZrO₂ on GaN, the insulator's conduction edge over the channel's valence edge is 0.32 eV below one group's measured value, and the barrier for holes is 0.75 eV above one group's measured value. Nitrogen moves the valence edge, and this design may miss by another amount.", "quench_ps": 13.8, "partly_crystallised": false, "strongest_bragg_peak_of_the_cations": 0.174, "barriers_ev": {"electrons": 2.149, "holes": 0.059}, "r2scan_gap_at_one_k_point_ev": 1.232, "largest_force_left_ev_angstrom": 0.091, "structure_from_learned_potential": {"lattice_angstrom": [[9.567, 5.524, 0.0], [-9.567, 5.524, 0.0], [0.0, 0.0, 46.21]], "sites_fractional": [["Ga", 0.0111, 0.5033, 0.608], ["Ga", 0.1714, 0.8352, 0.6071], ["Ga", 0.0008, 0.001, 0.605], ["Ga", 0.1734, 0.3326, 0.6062], ["Ga", 0.3426, 0.6727, 0.6081], ["Ga", 0.3318, 0.1677, 0.6074], ["Ga", 0.5032, 0.5035, 0.607], ["Ga", 0.6712, 0.8391, 0.6047], ["Ga", 0.5094, 0.0134, 0.6085], ["Ga", 0.6824, 0.342, 0.6101], ["Ga", 0.8491, 0.673, 0.6074], ["Ga", 0.8321, 0.1634, 0.6038], ["N", 0.1741, 0.6701, 0.5939], ["N", 0.3379, 0.0029, 0.5939], ["N", 0.1683, 0.1651, 0.5915], ["N", 0.3373, 0.5039, 0.593], ["N", 0.5039, 0.8424, 0.5937], ["N", 0.5066, 0.3355, 0.5957], ["N", 0.6751, 0.6694, 0.5945], ["N", 0.8363, 0.0006, 0.5908], ["N", 0.6704, 0.1742, 0.5925], ["N", 0.8448, 0.505, 0.5932], ["N", 0.0082, 0.8385, 0.5927], ["N", 0.0043, 0.333, 0.5937], ["Ga", 0.1674, 0.6669, 0.5514], ["Ga", 0.334, 0.0004, 0.5515], ["Ga", 0.1671, 0.1664, 0.5502], ["Ga", 0.3338, 0.5007, 0.5509], ["Ga", 0.4997, 0.8349, 0.5512], ["Ga", 0.5013, 0.3332, 0.5521], ["Ga", 0.6681, 0.6666, 0.5513], ["Ga", 0.8339, 0.0001, 0.5495], ["Ga", 0.666, 0.1676, 0.5507], ["Ga", 0.8345, 0.4999, 0.5513], ["Ga", 0.001, 0.8337, 0.5506], ["Ga", 0.0009, 0.3339, 0.5511], ["N", 0.0, 0.5, 0.5371], ["N", 0.1667, 0.8333, 0.5371], ["N", 0.0, 0.0, 0.5371], ["N", 0.1667, 0.3333, 0.5371], ["N", 0.3333, 0.6667, 0.5371], ["N", 0.3333, 0.1667, 0.5371], ["N", 0.5, 0.5, 0.5371], ["N", 0.6667, 0.8333, 0.5371], ["N", 0.5, 0.0, 0.5371], ["N", 0.6667, 0.3333, 0.5371], ["N", 0.8333, 0.6667, 0.5371], ["N", 0.8333, 0.1667, 0.5371], ["Ga", 0.0, 0.5, 0.4948], ["Ga", 0.1667, 0.8333, 0.4948], ["Ga", 0.0, 0.0, 0.4948], ["Ga", 0.1667, 0.3333, 0.4948], ["Ga", 0.3333, 0.6667, 0.4948], ["Ga", 0.3333, 0.1667, 0.4948], ["Ga", 0.5, 0.5, 0.4948], ["Ga", 0.6667, 0.8333, 0.4948], ["Ga", 0.5, 0.0, 0.4948], ["Ga", 0.6667, 0.3333, 0.4948], ["Ga", 0.8333, 0.6667, 0.4948], ["Ga", 0.8333, 0.1667, 0.4948], ["N", 0.1667, 0.6667, 0.4809], ["N", 0.3333, 1.0, 0.4809], ["N", 0.1667, 0.1667, 0.4809], ["N", 0.3333, 0.5, 0.4809], ["N", 0.5, 0.8333, 0.4809], ["N", 0.5, 0.3333, 0.4809], ["N", 0.6667, 0.6667, 0.4809], ["N", 0.8333, 1.0, 0.4809], ["N", 0.6667, 0.1667, 0.4809], ["N", 0.8333, 0.5, 0.4809], ["N", 0.0, 0.8333, 0.4809], ["N", 1.0, 0.3333, 0.4809], ["Ga", 0.1667, 0.6667, 0.4386], ["Ga", 0.3333, 1.0, 0.4386], ["Ga", 0.1667, 0.1667, 0.4386], ["Ga", 0.3333, 0.5, 0.4386], ["Ga", 0.5, 0.8333, 0.4386], ["Ga", 0.5, 0.3333, 0.4386], ["Ga", 0.6667, 0.6667, 0.4386], ["Ga", 0.8333, 1.0, 0.4386], ["Ga", 0.6667, 0.1667, 0.4386], ["Ga", 0.8333, 0.5, 0.4386], ["Ga", 0.0, 0.8333, 0.4386], ["Ga", 1.0, 0.3333, 0.4386], ["N", 0.0, 0.5, 0.4247], ["N", 0.1667, 0.8333, 0.4247], ["N", 0.0, 0.0, 0.4247], ["N", 0.1667, 0.3333, 0.4247], ["N", 0.3333, 0.6667, 0.4247], ["N", 0.3333, 0.1667, 0.4247], ["N", 0.5, 0.5, 0.4247], ["N", 0.6667, 0.8333, 0.4247], ["N", 0.5, 0.0, 0.4247], ["N", 0.6667, 0.3333, 0.4247], ["N", 0.8333, 0.6667, 0.4247], ["N", 0.8333, 0.1667, 0.4247], ["Ga", 0.0, 0.5, 0.3824], ["Ga", 0.1667, 0.8333, 0.3824], ["Ga", 0.0, 0.0, 0.3824], ["Ga", 0.1667, 0.3333, 0.3824], ["Ga", 0.3333, 0.6667, 0.3824], ["Ga", 0.3333, 0.1667, 0.3824], ["Ga", 0.5, 0.5, 0.3824], ["Ga", 0.6667, 0.8333, 0.3824], ["Ga", 0.5, 0.0, 0.3824], ["Ga", 0.6667, 0.3333, 0.3824], ["Ga", 0.8333, 0.6667, 0.3824], ["Ga", 0.8333, 0.1667, 0.3824], ["N", 0.1667, 0.6667, 0.3685], ["N", 0.3333, 1.0, 0.3685], ["N", 0.1667, 0.1667, 0.3685], ["N", 0.3333, 0.5, 0.3685], ["N", 0.5, 0.8333, 0.3685], ["N", 0.5, 0.3333, 0.3685], ["N", 0.6667, 0.6667, 0.3685], ["N", 0.8333, 1.0, 0.3685], ["N", 0.6667, 0.1667, 0.3685], ["N", 0.8333, 0.5, 0.3685], ["N", 0.0, 0.8333, 0.3685], ["N", 1.0, 0.3333, 0.3685], ["H", 0.3333, 1.0, 0.3464], ["H", 0.1667, 0.1667, 0.3464], ["H", 0.3333, 0.5, 0.3464], ["H", 0.5, 0.8333, 0.3464], ["H", 0.6667, 0.6667, 0.3464], ["H", 0.6667, 0.1667, 0.3464], ["H", 0.8333, 0.5, 0.3464], ["H", 0.0, 0.8333, 0.3464], ["H", 1.0, 0.3333, 0.3464], ["Ga", 0.0032, 0.5082, 0.9995], ["Ga", 0.1641, 0.8341, 0.9969], ["Ga", 0.9968, 0.001, 0.0009], ["Ga", 0.1647, 0.3334, 0.0071], ["Ga", 0.3344, 0.6716, 0.9979], ["Ga", 0.3299, 0.1625, 0.9998], ["Ga", 0.5021, 0.5005, 0.0073], ["Ga", 0.6636, 0.8329, 0.9999], ["Ga", 0.4983, 0.0001, 0.9998], ["Ga", 0.6719, 0.3348, 0.0003], ["Ga", 0.8325, 0.666, 0.0001], ["Ga", 0.8302, 0.1653, 0.9985], ["N", 0.1687, 0.6706, 0.0138], ["N", 0.3295, 0.9982, 0.014], ["N", 0.1665, 0.1675, 0.0145], ["N", 0.3337, 0.5013, 0.0137], ["N", 0.4989, 0.8337, 0.0138], ["N", 0.4996, 0.3313, 0.0131], ["N", 0.6659, 0.6682, 0.0149], ["N", 0.8309, 0.001, 0.0138], ["N", 0.6678, 0.1669, 0.0142], ["N", 0.8349, 0.5012, 0.0144], ["N", 0.9977, 0.8343, 0.0135], ["N", 0.9981, 0.3353, 0.013], ["Ga", 0.1671, 0.6681, 0.0556], ["Ga", 0.3324, 0.9982, 0.0558], ["Ga", 0.1667, 0.1649, 0.0572], ["Ga", 0.3335, 0.5023, 0.0575], ["Ga", 0.4998, 0.8338, 0.0558], ["Ga", 0.5002, 0.331, 0.0567], ["Ga", 0.669, 0.6692, 0.0572], ["Ga", 0.8329, 0.0004, 0.056], ["Ga", 0.6666, 0.1659, 0.056], ["Ga", 0.8338, 0.5003, 0.0563], ["Ga", 0.0008, 0.8332, 0.0557], ["Ga", 0.9971, 0.3335, 0.0565], ["N", 0.0, 0.5, 0.0701], ["N", 0.1667, 0.8333, 0.0701], ["N", 0.0, 0.0, 0.0701], ["N", 0.1667, 0.3333, 0.0701], ["N", 0.3333, 0.6667, 0.0701], ["N", 0.3333, 0.1667, 0.0701], ["N", 0.5, 0.5, 0.0701], ["N", 0.6667, 0.8333, 0.0701], ["N", 0.5, 0.0, 0.0701], ["N", 0.6667, 0.3333, 0.0701], ["N", 0.8333, 0.6667, 0.0701], ["N", 0.8333, 0.1667, 0.0701], ["Ga", 0.0, 0.5, 0.1124], ["Ga", 0.1667, 0.8333, 0.1124], ["Ga", 0.0, 0.0, 0.1124], ["Ga", 0.1667, 0.3333, 0.1124], ["Ga", 0.3333, 0.6667, 0.1124], ["Ga", 0.3333, 0.1667, 0.1124], ["Ga", 0.5, 0.5, 0.1124], ["Ga", 0.6667, 0.8333, 0.1124], ["Ga", 0.5, 0.0, 0.1124], ["Ga", 0.6667, 0.3333, 0.1124], ["Ga", 0.8333, 0.6667, 0.1124], ["Ga", 0.8333, 0.1667, 0.1124], ["N", 0.1667, 0.6667, 0.1263], ["N", 0.3333, 1.0, 0.1263], ["N", 0.1667, 0.1667, 0.1263], ["N", 0.3333, 0.5, 0.1263], ["N", 0.5, 0.8333, 0.1263], ["N", 0.5, 0.3333, 0.1263], ["N", 0.6667, 0.6667, 0.1263], ["N", 0.8333, 1.0, 0.1263], ["N", 0.6667, 0.1667, 0.1263], ["N", 0.8333, 0.5, 0.1263], ["N", 0.0, 0.8333, 0.1263], ["N", 1.0, 0.3333, 0.1263], ["Ga", 0.1667, 0.6667, 0.1686], ["Ga", 0.3333, 1.0, 0.1686], ["Ga", 0.1667, 0.1667, 0.1686], ["Ga", 0.3333, 0.5, 0.1686], ["Ga", 0.5, 0.8333, 0.1686], ["Ga", 0.5, 0.3333, 0.1686], ["Ga", 0.6667, 0.6667, 0.1686], ["Ga", 0.8333, 1.0, 0.1686], ["Ga", 0.6667, 0.1667, 0.1686], ["Ga", 0.8333, 0.5, 0.1686], ["Ga", 0.0, 0.8333, 0.1686], ["Ga", 1.0, 0.3333, 0.1686], ["N", 0.0, 0.5, 0.1825], ["N", 0.1667, 0.8333, 0.1825], ["N", 0.0, 0.0, 0.1825], ["N", 0.1667, 0.3333, 0.1825], ["N", 0.3333, 0.6667, 0.1825], ["N", 0.3333, 0.1667, 0.1825], ["N", 0.5, 0.5, 0.1825], ["N", 0.6667, 0.8333, 0.1825], ["N", 0.5, 0.0, 0.1825], ["N", 0.6667, 0.3333, 0.1825], ["N", 0.8333, 0.6667, 0.1825], ["N", 0.8333, 0.1667, 0.1825], ["Ga", 0.0, 0.5, 0.2248], ["Ga", 0.1667, 0.8333, 0.2248], ["Ga", 0.0, 0.0, 0.2248], ["Ga", 0.1667, 0.3333, 0.2248], ["Ga", 0.3333, 0.6667, 0.2248], ["Ga", 0.3333, 0.1667, 0.2248], ["Ga", 0.5, 0.5, 0.2248], ["Ga", 0.6667, 0.8333, 0.2248], ["Ga", 0.5, 0.0, 0.2248], ["Ga", 0.6667, 0.3333, 0.2248], ["Ga", 0.8333, 0.6667, 0.2248], ["Ga", 0.8333, 0.1667, 0.2248], ["N", 0.1667, 0.6667, 0.2387], ["N", 0.3333, 1.0, 0.2387], ["N", 0.1667, 0.1667, 0.2387], ["N", 0.3333, 0.5, 0.2387], ["N", 0.5, 0.8333, 0.2387], ["N", 0.5, 0.3333, 0.2387], ["N", 0.6667, 0.6667, 0.2387], ["N", 0.8333, 1.0, 0.2387], ["N", 0.6667, 0.1667, 0.2387], ["N", 0.8333, 0.5, 0.2387], ["N", 0.0, 0.8333, 0.2387], ["N", 1.0, 0.3333, 0.2387], ["H", 0.3333, 1.0, 0.2607], ["H", 0.1667, 0.1667, 0.2607], ["H", 0.3333, 0.5, 0.2607], ["H", 0.5, 0.8333, 0.2607], ["H", 0.6667, 0.6667, 0.2607], ["H", 0.6667, 0.1667, 0.2607], ["H", 0.8333, 0.5, 0.2607], ["H", 0.0, 0.8333, 0.2607], ["H", 1.0, 0.3333, 0.2607], ["Zr", 0.4377, 0.6921, 0.8008], ["O", 0.8166, 0.4923, 0.9103], ["Al", 0.0141, 0.1277, 0.877], ["O", 0.9454, 0.7208, 0.8417], ["Al", 0.3843, 0.5767, 0.7323], ["N", 0.2358, 0.9458, 0.8551], ["O", 0.2252, 0.4407, 0.6878], ["Al", 0.824, 0.0017, 0.6643], ["O", 0.6778, 0.3243, 0.9608], ["O", 0.972, 0.4085, 0.8018], ["O", 0.7992, 0.1321, 0.643], ["O", 0.8627, 0.0843, 0.8982], ["Zr", 0.4523, 0.6983, 0.9242], ["Zr", 0.5048, 0.1702, 0.9372], ["Zr", 0.8099, 0.2301, 0.8187], ["Zr", 0.154, 0.4809, 0.8784], ["Al", 0.0959, 0.8861, 0.7738], ["O", 0.3647, 0.1371, 0.804], ["Al", 0.1018, 0.5685, 0.7274], ["O", 0.5654, 0.5919, 0.9202], ["O", 0.1646, 0.8116, 0.7986], ["O", 0.736, 0.0659, 0.8455], ["Zr", 0.4198, 0.0059, 0.8255], ["O", 0.7648, 0.8722, 0.6939], ["O", 0.8209, 0.3689, 0.8497], ["O", 0.5792, 0.4168, 0.8144], ["O", 0.1646, 0.6723, 0.6943], ["Zr", 0.1168, 0.3632, 0.7829], ["O", 0.6115, 0.8857, 0.9112], ["N", 0.1994, 0.4894, 0.7441], ["O", 0.7888, 0.6328, 0.9624], ["O", 0.1976, 0.1717, 0.6977], ["Al", 0.2765, 0.1914, 0.7746], ["O", 0.5197, 0.1648, 0.8582], ["Zr", 0.7396, 0.6359, 0.8266], ["O", 0.7187, 0.6033, 0.7417], ["N", 0.1443, 0.8227, 0.9559], ["O", 0.0058, 0.028, 0.9612], ["Al", 0.3283, 0.0044, 0.661], ["O", 0.7699, 0.8189, 0.8139], ["Al", 0.0566, 0.7381, 0.6758], ["N", 0.5246, 0.3115, 0.6887], ["O", 0.0809, 0.2963, 0.8618], ["Al", 0.1727, 0.6764, 0.944], ["O", 0.189, 0.8416, 0.6479], ["O", 0.4591, 0.2865, 0.7605], ["O", 0.2151, 0.0277, 0.7521], ["O", 0.4418, 0.8921, 0.8652], ["O", 0.3765, 0.3421, 0.8598], ["O", 0.9492, 0.7885, 0.7523], ["Zr", 0.3709, 0.353, 0.6753], ["Zr", 0.9017, 0.3103, 0.6685], ["O", 0.6671, 0.8291, 0.9603], ["Zr", 0.1448, 0.9884, 0.9363], ["O", 0.9884, 0.0017, 0.8506], ["O", 0.9002, 0.6105, 0.6969], ["N", 0.7381, 0.3641, 0.65], ["Al", 0.4202, 0.4118, 0.8248], ["Al", 0.6025, 0.215, 0.6732], ["O", 0.6797, 0.6084, 0.6854], ["O", 0.4225, 0.4488, 0.7171], ["O", 0.9748, 0.4122, 0.708], ["O", 0.8464, 0.5815, 0.7971], ["Al", 0.825, 0.3016, 0.7308], ["Al", 0.22, 0.5803, 0.6703], ["Zr", 0.5646, 0.7039, 0.6728], ["O", 0.3293, 0.0327, 0.9119], ["O", 0.7498, 0.3918, 0.7475], ["Al", 0.0961, 0.1432, 0.6645], ["O", 0.9712, 0.9983, 0.6449], ["Zr", 0.6381, 0.0334, 0.882], ["O", 0.9392, 0.1556, 0.8042], ["Al", 0.8592, 0.586, 0.7588], ["Al", 0.5398, 0.2723, 0.7925], ["O", 0.3534, 0.5358, 0.8924], ["Al", 0.0693, 0.901, 0.8374], ["Zr", 0.3245, 0.1443, 0.8771], ["O", 0.1533, 0.2245, 0.7555], ["O", 0.4898, 0.5139, 0.6471], ["Zr", 0.846, 0.7613, 0.7128], ["N", 0.9612, 0.1676, 0.6845], ["O", 0.5021, 0.0652, 0.6483], ["O", 0.2827, 0.3308, 0.8], ["O", 0.1511, 0.6399, 0.8538], ["O", 0.843, 0.169, 0.958], ["O", 0.5068, 0.5962, 0.8284], ["O", 0.2313, 0.5666, 0.804], ["Al", 0.9139, 0.993, 0.815], ["O", 0.295, 0.1375, 0.6474], ["O", 0.3152, 0.1508, 0.9601], ["Zr", 0.7718, 0.6448, 0.9219], ["O", 0.3429, 0.015, 0.6976], ["O", 0.0124, 0.5201, 0.9595], ["O", 0.0273, 0.6036, 0.7569], ["O", 0.9322, 0.2537, 0.7499], ["O", 0.3662, 0.6771, 0.6479], ["O", 0.6599, 0.5431, 0.8712], ["Zr", 0.5773, 0.4088, 0.7276], ["Zr", 0.0471, 0.6149, 0.8124], ["N", 0.6742, 0.2059, 0.9078], ["O", 0.4837, 0.6545, 0.7634], ["O", 0.1957, 0.2971, 0.644], ["O", 0.4648, 0.8817, 0.8045], ["O", 0.7245, 0.2145, 0.6988], ["O", 0.1457, 0.1149, 0.8985], ["O", 0.0257, 0.4094, 0.9103], ["O", 0.6751, 0.8614, 0.6443], ["O", 0.2438, 0.7098, 0.907], ["O", 0.9003, 0.6731, 0.6459], ["Al", 0.2602, 0.804, 0.8737], ["O", 0.4888, 0.3166, 0.9045], ["Zr", 0.6801, 0.3582, 0.877], ["Zr", 0.8539, 0.3453, 0.9337], ["Al", 0.7731, 0.5328, 0.668], ["O", 0.4985, 0.0235, 0.9611], ["O", 0.0552, 0.8791, 0.6971], ["Zr", 0.094, 0.2886, 0.7195], ["Zr", 0.8228, 0.9797, 0.9359], ["Al", 0.2081, 0.0236, 0.7137], ["O", 0.0559, 0.9703, 0.8019], ["Al", 0.4806, 0.4696, 0.8887], ["N", 0.3243, 0.6608, 0.958], ["O", 0.9012, 0.8524, 0.9185], ["O", 0.6243, 0.1796, 0.8006], ["O", 0.4512, 0.7016, 0.7044], ["O", 0.0589, 0.494, 0.6476]]}, "structure_after_r2scan": {"lattice_angstrom": [[9.567, 5.524, 0.0], [-9.567, 5.524, 0.0], [0.0, 0.0, 46.21]], "sites_fractional": [["Ga", 0.0076, 0.5004, 0.6081], ["Ga", 0.1677, 0.8329, 0.6076], ["Ga", 0.9977, 0.9991, 0.6056], ["Ga", 0.17, 0.3295, 0.6062], ["Ga", 0.3385, 0.6699, 0.608], ["Ga", 0.3307, 0.1663, 0.6075], ["Ga", 0.4996, 0.5014, 0.6074], ["Ga", 0.6685, 0.837, 0.6049], ["Ga", 0.5062, 0.0105, 0.609], ["Ga", 0.6795, 0.3393, 0.61], ["Ga", 0.8454, 0.669, 0.6079], ["Ga", 0.8292, 0.1615, 0.6039], ["N", 0.1706, 0.6682, 0.594], ["N", 0.335, 0.0002, 0.5941], ["N", 0.1661, 0.1624, 0.5917], ["N", 0.3339, 0.5013, 0.593], ["N", 0.5009, 0.8398, 0.5937], ["N", 0.5044, 0.3346, 0.5955], ["N", 0.6722, 0.6672, 0.5947], ["N", 0.8338, 0.9986, 0.5909], ["N", 0.6666, 0.171, 0.5925], ["N", 0.8423, 0.5025, 0.5932], ["N", 0.0045, 0.8359, 0.5932], ["N", 0.0017, 0.3308, 0.5936], ["Ga", 0.1671, 0.6668, 0.5515], ["Ga", 0.3337, 1.0, 0.5517], ["Ga", 0.1667, 0.1659, 0.5504], ["Ga", 0.3333, 0.5003, 0.5511], ["Ga", 0.4993, 0.8348, 0.5514], ["Ga", 0.5011, 0.3333, 0.5522], ["Ga", 0.6679, 0.6663, 0.5516], ["Ga", 0.8337, 0.9999, 0.5497], ["Ga", 0.6654, 0.1673, 0.5509], ["Ga", 0.8343, 0.4998, 0.5514], ["Ga", 0.0007, 0.8336, 0.551], ["Ga", 0.0006, 0.3336, 0.5512], ["N", 0.0, 0.5, 0.5371], ["N", 0.1667, 0.8333, 0.5371], ["N", 0.0, 0.0, 0.5371], ["N", 0.1667, 0.3333, 0.5371], ["N", 0.3333, 0.6667, 0.5371], ["N", 0.3333, 0.1667, 0.5371], ["N", 0.5, 0.5, 0.5371], ["N", 0.6667, 0.8333, 0.5371], ["N", 0.5, 0.0, 0.5371], ["N", 0.6667, 0.3333, 0.5371], ["N", 0.8333, 0.6667, 0.5371], ["N", 0.8333, 0.1667, 0.5371], ["Ga", 0.0, 0.5, 0.4948], ["Ga", 0.1667, 0.8333, 0.4948], ["Ga", 0.0, 0.0, 0.4948], ["Ga", 0.1667, 0.3333, 0.4948], ["Ga", 0.3333, 0.6667, 0.4948], ["Ga", 0.3333, 0.1667, 0.4948], ["Ga", 0.5, 0.5, 0.4948], ["Ga", 0.6667, 0.8333, 0.4948], ["Ga", 0.5, 0.0, 0.4948], ["Ga", 0.6667, 0.3333, 0.4948], ["Ga", 0.8333, 0.6667, 0.4948], ["Ga", 0.8333, 0.1667, 0.4948], ["N", 0.1667, 0.6667, 0.4809], ["N", 0.3333, 1.0, 0.4809], ["N", 0.1667, 0.1667, 0.4809], ["N", 0.3333, 0.5, 0.4809], ["N", 0.5, 0.8333, 0.4809], ["N", 0.5, 0.3333, 0.4809], ["N", 0.6667, 0.6667, 0.4809], ["N", 0.8333, 1.0, 0.4809], ["N", 0.6667, 0.1667, 0.4809], ["N", 0.8333, 0.5, 0.4809], ["N", 0.0, 0.8333, 0.4809], ["N", 1.0, 0.3333, 0.4809], ["Ga", 0.1667, 0.6667, 0.4386], ["Ga", 0.3333, 1.0, 0.4386], ["Ga", 0.1667, 0.1667, 0.4386], ["Ga", 0.3333, 0.5, 0.4386], ["Ga", 0.5, 0.8333, 0.4386], ["Ga", 0.5, 0.3333, 0.4386], ["Ga", 0.6667, 0.6667, 0.4386], ["Ga", 0.8333, 1.0, 0.4386], ["Ga", 0.6667, 0.1667, 0.4386], ["Ga", 0.8333, 0.5, 0.4386], ["Ga", 0.0, 0.8333, 0.4386], ["Ga", 1.0, 0.3333, 0.4386], ["N", 0.0, 0.5, 0.4247], ["N", 0.1667, 0.8333, 0.4247], ["N", 0.0, 0.0, 0.4247], ["N", 0.1667, 0.3333, 0.4247], ["N", 0.3333, 0.6667, 0.4247], ["N", 0.3333, 0.1667, 0.4247], ["N", 0.5, 0.5, 0.4247], ["N", 0.6667, 0.8333, 0.4247], ["N", 0.5, 0.0, 0.4247], ["N", 0.6667, 0.3333, 0.4247], ["N", 0.8333, 0.6667, 0.4247], ["N", 0.8333, 0.1667, 0.4247], ["Ga", 0.0, 0.5, 0.3824], ["Ga", 0.1667, 0.8333, 0.3824], ["Ga", 0.0, 0.0, 0.3824], ["Ga", 0.1667, 0.3333, 0.3824], ["Ga", 0.3333, 0.6667, 0.3824], ["Ga", 0.3333, 0.1667, 0.3824], ["Ga", 0.5, 0.5, 0.3824], ["Ga", 0.6667, 0.8333, 0.3824], ["Ga", 0.5, 0.0, 0.3824], ["Ga", 0.6667, 0.3333, 0.3824], ["Ga", 0.8333, 0.6667, 0.3824], ["Ga", 0.8333, 0.1667, 0.3824], ["N", 0.1667, 0.6667, 0.3685], ["N", 0.3333, 1.0, 0.3685], ["N", 0.1667, 0.1667, 0.3685], ["N", 0.3333, 0.5, 0.3685], ["N", 0.5, 0.8333, 0.3685], ["N", 0.5, 0.3333, 0.3685], ["N", 0.6667, 0.6667, 0.3685], ["N", 0.8333, 1.0, 0.3685], ["N", 0.6667, 0.1667, 0.3685], ["N", 0.8333, 0.5, 0.3685], ["N", 0.0, 0.8333, 0.3685], ["N", 1.0, 0.3333, 0.3685], ["H", 0.3333, 1.0, 0.3464], ["H", 0.1667, 0.1667, 0.3464], ["H", 0.3333, 0.5, 0.3464], ["H", 0.5, 0.8333, 0.3464], ["H", 0.6667, 0.6667, 0.3464], ["H", 0.6667, 0.1667, 0.3464], ["H", 0.8333, 0.5, 0.3464], ["H", 0.0, 0.8333, 0.3464], ["H", 1.0, 0.3333, 0.3464], ["Ga", 0.0017, 0.5067, 0.9991], ["Ga", 0.1626, 0.8329, 0.9966], ["Ga", 0.9951, 0.9998, 0.0005], ["Ga", 0.1639, 0.3328, 0.0063], ["Ga", 0.3321, 0.6709, 0.9977], ["Ga", 0.3282, 0.1612, 0.9998], ["Ga", 0.5016, 0.4997, 0.0064], ["Ga", 0.6606, 0.8308, 0.9993], ["Ga", 0.4968, 0.9992, 0.9995], ["Ga", 0.6709, 0.3338, 0.9999], ["Ga", 0.8317, 0.6649, 0.9997], ["Ga", 0.8287, 0.1635, 0.9981], ["N", 0.1666, 0.6693, 0.0138], ["N", 0.3285, 0.9973, 0.014], ["N", 0.1647, 0.1666, 0.0145], ["N", 0.3331, 0.5004, 0.0136], ["N", 0.4975, 0.8329, 0.0138], ["N", 0.4986, 0.3304, 0.0131], ["N", 0.6651, 0.6675, 0.0146], ["N", 0.8285, 0.9987, 0.0136], ["N", 0.6668, 0.1659, 0.0141], ["N", 0.8337, 0.5001, 0.0143], ["N", 0.9964, 0.8337, 0.0134], ["N", 0.997, 0.3338, 0.0129], ["Ga", 0.1667, 0.668, 0.0554], ["Ga", 0.3322, 0.998, 0.0556], ["Ga", 0.1665, 0.165, 0.0569], ["Ga", 0.3334, 0.5021, 0.0572], ["Ga", 0.4997, 0.8338, 0.0556], ["Ga", 0.5001, 0.331, 0.0565], ["Ga", 0.6688, 0.6692, 0.0568], ["Ga", 0.8323, 1.0, 0.0557], ["Ga", 0.6664, 0.1657, 0.0558], ["Ga", 0.8337, 0.5002, 0.056], ["Ga", 0.0005, 0.833, 0.0555], ["Ga", 0.997, 0.3334, 0.0562], ["N", 0.0, 0.5, 0.0701], ["N", 0.1667, 0.8333, 0.0701], ["N", 0.0, 0.0, 0.0701], ["N", 0.1667, 0.3333, 0.0701], ["N", 0.3333, 0.6667, 0.0701], ["N", 0.3333, 0.1667, 0.0701], ["N", 0.5, 0.5, 0.0701], ["N", 0.6667, 0.8333, 0.0701], ["N", 0.5, 0.0, 0.0701], ["N", 0.6667, 0.3333, 0.0701], ["N", 0.8333, 0.6667, 0.0701], ["N", 0.8333, 0.1667, 0.0701], ["Ga", 0.0, 0.5, 0.1124], ["Ga", 0.1667, 0.8333, 0.1124], ["Ga", 0.0, 0.0, 0.1124], ["Ga", 0.1667, 0.3333, 0.1124], ["Ga", 0.3333, 0.6667, 0.1124], ["Ga", 0.3333, 0.1667, 0.1124], ["Ga", 0.5, 0.5, 0.1124], ["Ga", 0.6667, 0.8333, 0.1124], ["Ga", 0.5, 0.0, 0.1124], ["Ga", 0.6667, 0.3333, 0.1124], ["Ga", 0.8333, 0.6667, 0.1124], ["Ga", 0.8333, 0.1667, 0.1124], ["N", 0.1667, 0.6667, 0.1263], ["N", 0.3333, 1.0, 0.1263], ["N", 0.1667, 0.1667, 0.1263], ["N", 0.3333, 0.5, 0.1263], ["N", 0.5, 0.8333, 0.1263], ["N", 0.5, 0.3333, 0.1263], ["N", 0.6667, 0.6667, 0.1263], ["N", 0.8333, 1.0, 0.1263], ["N", 0.6667, 0.1667, 0.1263], ["N", 0.8333, 0.5, 0.1263], ["N", 0.0, 0.8333, 0.1263], ["N", 1.0, 0.3333, 0.1263], ["Ga", 0.1667, 0.6667, 0.1686], ["Ga", 0.3333, 1.0, 0.1686], ["Ga", 0.1667, 0.1667, 0.1686], ["Ga", 0.3333, 0.5, 0.1686], ["Ga", 0.5, 0.8333, 0.1686], ["Ga", 0.5, 0.3333, 0.1686], ["Ga", 0.6667, 0.6667, 0.1686], ["Ga", 0.8333, 1.0, 0.1686], ["Ga", 0.6667, 0.1667, 0.1686], ["Ga", 0.8333, 0.5, 0.1686], ["Ga", 0.0, 0.8333, 0.1686], ["Ga", 1.0, 0.3333, 0.1686], ["N", 0.0, 0.5, 0.1825], ["N", 0.1667, 0.8333, 0.1825], ["N", 0.0, 0.0, 0.1825], ["N", 0.1667, 0.3333, 0.1825], ["N", 0.3333, 0.6667, 0.1825], ["N", 0.3333, 0.1667, 0.1825], ["N", 0.5, 0.5, 0.1825], ["N", 0.6667, 0.8333, 0.1825], ["N", 0.5, 0.0, 0.1825], ["N", 0.6667, 0.3333, 0.1825], ["N", 0.8333, 0.6667, 0.1825], ["N", 0.8333, 0.1667, 0.1825], ["Ga", 0.0, 0.5, 0.2248], ["Ga", 0.1667, 0.8333, 0.2248], ["Ga", 0.0, 0.0, 0.2248], ["Ga", 0.1667, 0.3333, 0.2248], ["Ga", 0.3333, 0.6667, 0.2248], ["Ga", 0.3333, 0.1667, 0.2248], ["Ga", 0.5, 0.5, 0.2248], ["Ga", 0.6667, 0.8333, 0.2248], ["Ga", 0.5, 0.0, 0.2248], ["Ga", 0.6667, 0.3333, 0.2248], ["Ga", 0.8333, 0.6667, 0.2248], ["Ga", 0.8333, 0.1667, 0.2248], ["N", 0.1667, 0.6667, 0.2387], ["N", 0.3333, 1.0, 0.2387], ["N", 0.1667, 0.1667, 0.2387], ["N", 0.3333, 0.5, 0.2387], ["N", 0.5, 0.8333, 0.2387], ["N", 0.5, 0.3333, 0.2387], ["N", 0.6667, 0.6667, 0.2387], ["N", 0.8333, 1.0, 0.2387], ["N", 0.6667, 0.1667, 0.2387], ["N", 0.8333, 0.5, 0.2387], ["N", 0.0, 0.8333, 0.2387], ["N", 1.0, 0.3333, 0.2387], ["H", 0.3333, 1.0, 0.2607], ["H", 0.1667, 0.1667, 0.2607], ["H", 0.3333, 0.5, 0.2607], ["H", 0.5, 0.8333, 0.2607], ["H", 0.6667, 0.6667, 0.2607], ["H", 0.6667, 0.1667, 0.2607], ["H", 0.8333, 0.5, 0.2607], ["H", 0.0, 0.8333, 0.2607], ["H", 1.0, 0.3333, 0.2607], ["Zr", 0.4232, 0.6845, 0.8008], ["O", 0.8128, 0.4866, 0.9098], ["Al", 0.012, 0.1279, 0.8774], ["O", 0.9332, 0.716, 0.8424], ["Al", 0.3712, 0.5692, 0.7324], ["N", 0.2245, 0.9397, 0.8557], ["O", 0.2159, 0.4349, 0.6875], ["Al", 0.8138, 0.9984, 0.665], ["O", 0.6736, 0.321, 0.9606], ["O", 0.9562, 0.4014, 0.8011], ["O", 0.7949, 0.1303, 0.6428], ["O", 0.8615, 0.0852, 0.8986], ["Zr", 0.4592, 0.6967, 0.926], ["Zr", 0.5006, 0.1669, 0.9371], ["Zr", 0.796, 0.224, 0.8179], ["Zr", 0.1541, 0.4819, 0.8791], ["Al", 0.0821, 0.8806, 0.7741], ["O", 0.3496, 0.1309, 0.8051], ["Al", 0.0892, 0.5636, 0.7277], ["O", 0.5623, 0.5832, 0.9223], ["O", 0.1497, 0.8075, 0.7995], ["O", 0.7227, 0.0599, 0.8452], ["Zr", 0.4073, 0.9983, 0.8253], ["O", 0.7516, 0.8714, 0.6948], ["O", 0.8065, 0.362, 0.8489], ["O", 0.5671, 0.41, 0.8153], ["O", 0.1513, 0.6654, 0.6942], ["Zr", 0.1041, 0.3577, 0.7832], ["O", 0.6106, 0.8817, 0.9101], ["N", 0.1858, 0.4825, 0.744], ["O", 0.7883, 0.6303, 0.9621], ["O", 0.1875, 0.1661, 0.6975], ["Al", 0.2617, 0.1839, 0.7757], ["O", 0.5099, 0.1568, 0.8589], ["Zr", 0.73, 0.6326, 0.8269], ["O", 0.7056, 0.5971, 0.7416], ["N", 0.1424, 0.821, 0.956], ["O", 0.0016, 0.0251, 0.9611], ["Al", 0.3216, 0.0008, 0.6615], ["O", 0.7605, 0.8152, 0.8146], ["Al", 0.0427, 0.7314, 0.676], ["N", 0.5291, 0.3202, 0.6884], ["O", 0.0832, 0.2976, 0.8625], ["Al", 0.1681, 0.6727, 0.9437], ["O", 0.1795, 0.8401, 0.6484], ["O", 0.4441, 0.2782, 0.7613], ["O", 0.2018, 0.0215, 0.7524], ["O", 0.4295, 0.8835, 0.8649], ["O", 0.3706, 0.3381, 0.8608], ["O", 0.9363, 0.7823, 0.7526], ["Zr", 0.3634, 0.3478, 0.6754], ["Zr", 0.8928, 0.3069, 0.669], ["O", 0.6555, 0.8228, 0.9597], ["Zr", 0.1415, 0.9864, 0.9364], ["O", 0.9811, 1.0, 0.851], ["O", 0.8865, 0.6055, 0.6977], ["N", 0.7314, 0.358, 0.6501], ["Al", 0.4088, 0.4069, 0.8256], ["Al", 0.5946, 0.211, 0.6734], ["O", 0.6732, 0.6142, 0.6844], ["O", 0.4117, 0.4421, 0.7174], ["O", 0.9622, 0.4079, 0.7085], ["O", 0.835, 0.578, 0.7972], ["Al", 0.8128, 0.2939, 0.731], ["Al", 0.2121, 0.5764, 0.6707], ["Zr", 0.5536, 0.7027, 0.673], ["O", 0.3248, 0.0303, 0.9123], ["O", 0.7389, 0.3856, 0.7477], ["Al", 0.083, 0.1423, 0.6653], ["O", 0.964, 0.9965, 0.6453], ["Zr", 0.6244, 0.0263, 0.8812], ["O", 0.9279, 0.1515, 0.8048], ["Al", 0.8476, 0.582, 0.7588], ["Al", 0.524, 0.2646, 0.7934], ["O", 0.3543, 0.5367, 0.8938], ["Al", 0.0589, 0.8953, 0.8374], ["Zr", 0.3179, 0.1392, 0.8772], ["O", 0.1417, 0.2188, 0.756], ["O", 0.4794, 0.5096, 0.6472], ["Zr", 0.8332, 0.7585, 0.7131], ["N", 0.9497, 0.1642, 0.6853], ["O", 0.4955, 0.0573, 0.6491], ["O", 0.2703, 0.3261, 0.8009], ["O", 0.1409, 0.633, 0.8536], ["O", 0.8383, 0.164, 0.958], ["O", 0.4939, 0.5907, 0.8287], ["O", 0.216, 0.5617, 0.8037], ["Al", 0.9033, 0.9896, 0.8158], ["O", 0.3033, 0.1426, 0.6475], ["O", 0.3113, 0.1491, 0.9603], ["Zr", 0.7696, 0.6395, 0.9215], ["O", 0.3333, 0.014, 0.6981], ["O", 0.0089, 0.5161, 0.9594], ["O", 0.0162, 0.5996, 0.7573], ["O", 0.9196, 0.2455, 0.75], ["O", 0.3568, 0.6741, 0.6478], ["O", 0.6521, 0.5396, 0.8724], ["Zr", 0.5658, 0.4014, 0.7288], ["Zr", 0.0358, 0.6086, 0.8123], ["N", 0.6677, 0.2016, 0.9078], ["O", 0.4693, 0.6456, 0.7637], ["O", 0.1871, 0.29, 0.644], ["O", 0.4487, 0.8736, 0.804], ["O", 0.7135, 0.2065, 0.699], ["O", 0.1402, 0.1111, 0.8991], ["O", 0.0209, 0.4029, 0.9103], ["O", 0.6679, 0.858, 0.6443], ["O", 0.2286, 0.7028, 0.9066], ["O", 0.8915, 0.6629, 0.6466], ["Al", 0.2475, 0.7966, 0.8734], ["O", 0.4821, 0.3117, 0.9053], ["Zr", 0.6717, 0.3537, 0.877], ["Zr", 0.8497, 0.3402, 0.9331], ["Al", 0.7577, 0.5239, 0.6691], ["O", 0.4955, 0.0191, 0.9609], ["O", 0.0428, 0.8734, 0.6973], ["Zr", 0.0849, 0.2843, 0.7202], ["Zr", 0.8175, 0.9766, 0.9351], ["Al", 0.1955, 0.0173, 0.714], ["O", 0.0444, 0.9673, 0.8021], ["Al", 0.4742, 0.4642, 0.89], ["N", 0.3202, 0.6574, 0.958], ["O", 0.8953, 0.8482, 0.9186], ["O", 0.607, 0.17, 0.8008], ["O", 0.4353, 0.6939, 0.7043], ["O", 0.0516, 0.4877, 0.6475]]}, "definitions": "The barrier for holes is the channel's valence edge less the insulator's, and that for electrons is the insulator's conduction edge less the channel's. By our own rule, the glass's valence edge passes over one filled level for every 20 anions, which in oxides usually puts it 0.2 to 0.7 eV under the highest, and with nitrogen can put it further. Its conduction edge passes over up to as many empty levels that are spread over fewer than ten atoms.", "run_times": ["r²SCAN and HSE06 on the channel's crystal (4 atoms): 11 s on 16 vCPUs (Intel Xeon).", "melt, quench and vibrations of the glass with PET-MAD, 6 runs (112 atoms): 887 to 1,583 s each on 4 vCPUs (AMD EPYC, Intel Xeon).", "r²SCAN relaxation of the glass in the DFT code, 6 runs (112 atoms): 114 to 957 s each on 16 vCPUs (AMD EPYC).", "levels of the glass in the DFT code, once with HSE06 and twice with dielectric-dependent PBE0, 6 runs (112 atoms): 192 to 459 s each on 16 vCPUs (AMD EPYC, Intel Xeon).", "melt and quench of the insulator on the channel with PET-MAD, 10 runs (294 atoms): 659 to 1,315 s each on 16 vCPUs (AMD EPYC, Intel Xeon).", "r²SCAN relaxation of the stack in the DFT code, 10 runs (384 atoms): 292 to 704 s each on 16 vCPUs (AMD EPYC)."]}